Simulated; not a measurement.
{"formula": "Mg2ZnNpO6", "space_group": "R3", "property": "magnetic ground state among collinear orders", "method": {"name": "r²SCAN+U (U = 1 eV on Np)", "program": "dft", "known_error": "Our tests don't give its error for the magnetic order of a compound of Np or Pu, and it can choose the wrong order, or give one to a crystal that really has none."}, "notes": ["The moments are spins alone, and a site's is that within a sphere whose radius is about 0.4 of its atom's shortest bond.", "A label such as O1 counts that element's sites, in the structure's order.", "The values with spin–orbit coupling rest on a further run, with no atom moved and the spins started along c. All the others leave it out. A small change in an actinide's spin doesn't show that the coupling matters little.", "The moments on neptunium are the spins alone, without the orbital moment, which opposes the spin and is usually as large or larger. The real moments on neptunium, and their order, may be quite different, or they may vanish.", "With spin–orbit coupling a gap in r²SCAN+U is usually too narrow, so it needn't be nearer the real one than the gap without."], "caution": "Some of these results are doubtful; see the notes after them.", "structure": {"cell": {"a": 5.276, "c": 14.214}, "sites": [["Mg", "3a", 0, 0, 0], ["Mg", "3a", 0, 0, 0.4919], ["Zn", "3a", 0, 0, 0.2077], ["Np", "3a", 0, 0, 0.6984], ["O", "9b", 0.03, 0.3577, 0.7677], ["O", "9b", 0.0329, 0.6669, 0.2704]], "relaxed_in": "r²SCAN+U (U = 1 eV on Np)", "starting_structure": "a calculated one from the Alexandria database"}, "values": {"magnetic_order": "ferromagnetic", "kind_of_order_is_decided_in_this_method": false, "net_moment_μB_per_formula_unit": 1.0, "magnetisation_T": 0.1, "site_moments_μB": {"Np": 1.08, "O1": -0.05, "O2": -0.05}, "with_spin_orbit": {"sizes_of_spin_moments_μB": {"Np": 0.99}, "net_spin_moment_μB_per_formula_unit": 0.95}, "without_it_on_the_same_k_points": {"sizes_of_spin_moments_μB": {"Np": 1.08}, "net_spin_moment_μB_per_formula_unit": 1.0}, "list_of_orders": [{"order": "parallel spins", "energy_meV_per_magnetic_atom": 0}, {"order": "spins opposed in none of the Np–Np pairs at 5.28 Å and all at 5.63 Å", "energy_meV_per_magnetic_atom": 0.4}, {"order": "spins opposed in 2/3 of the Np–Np pairs at 5.28 Å and 1/3 at 5.63 Å", "energy_meV_per_magnetic_atom": 0.9}, {"order": "spins opposed in 2/3 of the Np–Np pairs at 5.28 Å and 2/3 at 5.63 Å", "energy_meV_per_magnetic_atom": 1.0}]}, "ground_state": {"method": "r²SCAN+U", "program": "dft", "energy_above_hull_meV_per_atom": 50}, "notes_on_the_results": {"notes": ["By their coarse meshes of k-points, the list's energies can be several meV off.", "The magnetic order is undecided, since the lowest states are too close to rank with confidence. One of them has opposed spins and no net moment, and the values are for another.", "This is the lowest state found from five collinear starts. The list's distances and energies, per Np, are from rougher runs with fewer k-points, on the structure relaxed from parallel spins. With the full k-points, and relaxed only where that promised a gain, the best other state lies 0.4 meV per Np higher. The gap depends on the order: in r²SCAN+U and on the same k-points, another state, with opposed spins and no net moment, has a gap that is 0.15 eV wider. The list leaves out the state without moments, which lies at +904.", "The electrons with a U may settle in several states, and this is the lowest that a search found in this cell."]}}